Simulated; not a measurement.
{"formula": "Na3Li3Fe2F12", "space_group": "Ia-3d", "property": "lattice thermal conductivity", "of": {"temperature_K": 300}, "method": {"name": "the phonons' Boltzmann equation with three-phonon, four-phonon and isotope scattering but none by spins, and wave-like tunnelling between branches, on forces from r²SCAN+U", "program": "The DFT code, phono3py 4.13 and FourPhonon 1.3, with our own scripts for the force constants", "known_error": "In our test of r²SCAN near 300 K on 7 crystals with such strongly damped phonons, it was typically a factor of 1.4 from the measured value, and mostly too low. None of those was a metal or a magnet, or held hydrogen."}, "notes": ["The conductivity is a mean over directions, for the perfect lattice as it is at 0 K, whether or not that survives to this temperature.", "The force constants were fitted to the forces in 18 randomly displaced supercells, with Born charges found by perturbation theory with PBEsol+U, on the crystal as relaxed in that, with a U of 3.5 eV on Fe.", "The strongest bonds set the cubic forces' share, which says little of a loosely held atom.", "The carriers' medians are weighted by the heat that each mode carries, and that of the free path needn't be the product of the other two. These medians follow whichever modes still carry the heat, so more scattering can raise them.", "Branches are counted from the lowest at each wavevector.", "The phonons' mesh has 125 wavevectors, and a listed mode's share of the heat is that of all its equivalent wavevectors together. The modes nearest Γ also stand for the longer waves that the mesh misses, so their shares, and those of the lowest frequencies, depend on the mesh.", "Tunnelling between branches is in the conductivity, and is left out of the shares of the heat and of the medians.", "The heat capacity and the diffusivity too are the vibrations' alone.", "Wavevectors q are in the reciprocal axes of the conventional cell.", "The remaining notes are on the crystal's structure and ground state.", "In our tests on five chlorides and bromides, the gap in r²SCAN with a U was up to 1.5 eV too narrow. We have tested no fluoride, whose gap may be several eV too narrow.", "r²SCAN+U can choose the wrong magnetic order, or give one to a crystal that really has none."], "caution": "Some of these results are doubtful; see the notes after them.", "structure": {"cell": {"a": 12.309}, "sites": [["Na", "24c", 0.125, 0, 0.25], ["Li", "24d", 0.375, 0, 0.25], ["Fe", "16a", 0, 0, 0], ["F", "96h", 0.0303, 0.0505, 0.6464]], "relaxed_in": "r²SCAN+U (U = 2.5 eV on Fe)", "starting_structure": "a measured one from the Crystallography Open Database"}, "values": {"conductivity_W_per_m_K": 1.7, "isotopically_pure_conductivity_W_per_m_K": 1.7, "conductivity_in_100_nm_grains_W_per_m_K": 1.5, "frequency_below_which_heat_is_carried_in_100_nm_grains_cm-1": {"50%": 47, "90%": 394}, "percent_of_heat_by_the_lowest_three_branches_in_100_nm_grains": 57, "lattice_thermal_diffusivity_mm2_per_s": 0.56, "isochoric_heat_capacity_MJ_per_m3_K": 2.96, "heat_carriers": {"median_free_path_nm": 10, "median_speed_km_per_s": 2.7, "median_lifetime_ps": 3.8, "percent_of_heat_capacity_that_carries_half_the_heat": 0.46}, "frequency_below_which_heat_is_carried_cm-1": {"50%": 40, "90%": 313}, "percent_of_heat_by_frequency_cm-1": {"0 to 50": 57, "50 to 100": 23, "100 to 150": 4, "150 to 200": 2, "200 to 250": 1, "250 to 300": 2, "300 to 350": 1, "350 to 400": 2, "400 to 450": 4, "over 450": 3}, "percent_of_heat_by_branch": {"1": 27, "2": 19, "3": 17, "4": 6, "5": 0, "6": 1, "7 to 240": 30}, "modes_that_carry_the_most_heat": [{"branch": 1, "at": "q = (1/5, 1/5, 0)", "equivalent_wavevectors": 12, "frequency_cm-1": 21, "speed_km_per_s": 2.7, "lifetime_ps": 21, "percent_of_heat": 14.5}, {"branch": 3, "at": "q = (1/5, 1/5, 0)", "equivalent_wavevectors": 12, "frequency_cm-1": 39, "speed_km_per_s": 4.9, "lifetime_ps": 6.0, "percent_of_heat": 13.4}, {"branch": 2, "at": "q = (2/5, 1/5, 1/5)", "equivalent_wavevectors": 24, "frequency_cm-1": 37, "speed_km_per_s": 2.7, "lifetime_ps": 5.9, "percent_of_heat": 6.1}, {"branch": 2, "at": "q = (1/5, 1/5, 0)", "equivalent_wavevectors": 12, "frequency_cm-1": 22, "speed_km_per_s": 2.8, "lifetime_ps": 7.3, "percent_of_heat": 5.5}, {"branch": 4, "at": "q = (2/5, 1/5, 1/5)", "equivalent_wavevectors": 24, "frequency_cm-1": 64, "speed_km_per_s": 4.0, "lifetime_ps": 2.1, "percent_of_heat": 4.7}, {"branch": 1, "at": "q = (2/5, 1/5, 1/5)", "equivalent_wavevectors": 24, "frequency_cm-1": 37, "speed_km_per_s": 2.6, "lifetime_ps": 3.7, "percent_of_heat": 3.4}, {"branch": 1, "at": "q = (3/5, 1/5, 0)", "equivalent_wavevectors": 24, "frequency_cm-1": 46, "speed_km_per_s": 2.4, "lifetime_ps": 4.4, "percent_of_heat": 3.2}, {"branch": 2, "at": "q = (2/5, 0, 0)", "equivalent_wavevectors": 6, "frequency_cm-1": 30, "speed_km_per_s": 2.7, "lifetime_ps": 10, "percent_of_heat": 2.9}], "heat_capacity_weighted_anharmonic_linewidth_percent_of_frequency": 5.9, "that_linewidth_without_four_phonon_scattering_percent": 3.8, "cubic_forces_at_classical_thermal_displacements_percent_of_harmonic": 23, "four_phonon_percent_of_heat_carrying_phonons_scattering": 13, "tunnelling_percent_of_conductivity": 51}, "ground_state": {"method": "r²SCAN+U", "program": "dft", "energy_above_hull_meV_per_atom": 0, "magnetic_order": "antiferromagnetic", "kind_of_order_is_decided_in_this_method": false}, "notes_on_the_results": {"notes": ["The forces are those of the antiferromagnetic state that was calculated, at 0 K. Its spins then have less symmetry than the crystal, so the fit averages the force constants over their domains, and misses the harmonic forces by 0.1%. Heat that the spins carry is left out, and so is their scattering of phonons. That scattering would lower the lattice's part, above all where the spins are disordered. In our test at 300 K, MnF₂, MnO and MnTe, and NiO and Fe₂O₃ with a U, came out at 0.7 to 1.4 times their measured conductivities, but Cr₂O₃ at 3.4 times.", "The conductivity would be 9% higher without four-phonon scattering, and unchanged in the relaxation-time approximation.", "Our own correction for the longest sound waves, which phono3py's mesh samples poorly, gives 9% of the conductivity.", "The grains' walls are taken to scatter every phonon. The conductivity in grains includes 0.85 W/(m K) of tunnelling, which was calculated again with the walls' scattering added to the modes' widths.", "Tunnelling isn't calculated again for the mean values without four-phonon scattering and with one isotope of each element, but is held at 0.85 W/(m K).", "By the fitted force constants, the lowest optical mode at Γ is 67 cm⁻¹, with 62% of its kinetic energy on F and 30% on Fe; and the lowest mode of the waves that double the cell, at N, is 50 cm⁻¹, moving the atoms mostly across the wavevector, with 52% of its kinetic energy on F, 28% on Fe and 15% on Na. A mode can be low because its atoms are heavy, so these shares needn't show which atom is held most loosely.", "At 300 K its phonons are strongly damped. Heat then also shifts their frequencies, which is left out, and can change the value by a third or more.", "A separate calculation of its harmonic spectrum, by frozen waves, found no imaginary mode at its own wavevectors.", "The remaining notes are on the crystal's structure and ground state.", "The magnetic order is undecided, since the lowest states are too close to rank with confidence.", "The gap depends on the order: in r²SCAN+U and on the same k-points, another state, with a net moment of 2.5 μB per formula unit, has a gap that is 0.09 eV narrower."]}, "run_times": {"this_property": ["Drawing of randomly displaced supercells: 5 s on 4 vCPUs (AMD EPYC).", "r²SCAN+U single point, 22 runs (spin-polarised): from 48 s (320 atoms, 1 k-point) to 3.6 min (400 atoms, 2 k-points) on 16 vCPUs, summing to 43 min.", "PBEsol+U single point, 2 runs (80 atoms, spin-polarised): 18 s (3×3×3 k-mesh) and 36 s (4×4×4 k-mesh) on 16 vCPUs (AMD EPYC).", "PBEsol+U relaxation (80 atoms, 3×3×3 k-mesh, spin-polarised, 5 steps): 40 s on 16 vCPUs (AMD EPYC).", "PBEsol+U single point with band energies, 2 runs (80 atoms, 4×4×4 k-mesh, spin-polarised): 55 s (bands at 14 k-points) and 58 s (bands at 13 k-points) on 16 vCPUs (AMD EPYC).", "PBEsol+U DFPT permittivity and Born charges with their ground state (80 atoms, 3×3×3 k-mesh, further k-points of its own for the field's response, spin-polarised): 3.5 min on 16 vCPUs (AMD EPYC).", "phono3py and FourPhonon, phonon Boltzmann transport with three-phonon scattering and randomly sampled four-phonon processes, after a fit of force constants to given forces (80 atoms, 125 three-phonon q-points): 18 min on 16 vCPUs (AMD EPYC).", "Together these used 18 vCPU-hours."]}}